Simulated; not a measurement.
{"formula": "Mg12IrIn6", "space_group": "R-3", "property": "plasma frequency and Fermi velocity", "method": {"name": "r²SCAN", "program": "The DFT code and BoltzTraP2 26.3.1", "known_error": "In our tests on 28 metals, its plasma frequencies missed the measured ones by 13% in the median and were mostly too high, most of all in the magnets Fe and FeSn, at 1.7 and 2.6 times the measured."}, "notes": ["BoltzTraP2 interpolated the bands from 5226 irreducible k-points. The sums over the Fermi surface are at 300 K, without spin–orbit coupling. The plasma frequency is Drude's, unscreened. All electrons are taken to have one mean free path λ, which isn't calculated. Correlations that make electrons heavier are left out."], "values": {"plasma_frequency_eV": 3.91, "rms_fermi_velocity_1e5_m_per_s": 6.23, "resistivity_times_mean_free_path_1e-16_ohm_m2": 21.5, "lowest_plasma_frequency_eV": 3.78, "highest_plasma_frequency_eV": 3.98, "resistivity_times_mean_free_path_along_best_axis_1e-16_ohm_m2": 21.3, "resistivity_times_mean_free_path_along_worst_axis_1e-16_ohm_m2": 22.1}, "structure": {"cell": {"a": 10.562, "c": 12.866}, "sites": [["Mg", "18f", 0.038, 0.179, 0.8234], ["Mg", "18f", 0.0604, 0.8528, 0.4091], ["Ir", "3a", 0, 0, 0], ["In", "18f", 0.0281, 0.432, 0.7095]], "relaxed_in": "r²SCAN", "starting_structure": "a calculated one from the Alexandria database"}, "ground_state": {"method": "r²SCAN", "program": "dft", "energy_above_hull_meV_per_atom": 71, "magnetic_order": "none"}, "notes_on_the_results": {"notes": ["The plasma frequency is 3.98 eV in the ab plane and 3.78 along c, with a root mean square of 3.91. On their own k-mesh, these sums have 0.33 states per eV and atom at the Fermi level.", "The resistivity times λ is 21.3 × 10⁻¹⁶ Ω m² in the ab plane and 22.1 along c, with a harmonic mean of 21.5."]}, "run_times": {"this_property": ["r²SCAN single point with band energies, 15 runs (19 atoms, 108 k-points): from 18 s (bands at 35 k-points) to 2.8 min (bands at 1,307 k-points) on 16 vCPUs (Intel Xeon), summing to 19 min.", "BoltzTraP2, band interpolation and Boltzmann transport, 5 runs (19 atoms): from 4 s (9 bands, 35 irreducible k-points) to 20 s (10 bands, 1,836 irreducible k-points) on 4 vCPUs (AMD EPYC), summing to 44 s.", "BoltzTraP2, band interpolation and Boltzmann transport (19 atoms, 10 bands, 5,226 irreducible k-points): 99 s on 32 vCPUs (AMD EPYC).", "Together these used 5.9 vCPU-hours."]}}